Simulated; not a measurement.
{"reaction": "AlMeCl2 → AlMeCl + Cl", "what": "Loss of Cl from dichloro(methyl)aluminium as a radical, in the gas", "ligands": {"Me": "methyl"}, "about": "Each species is calculated as one uncharged molecule in vacuum, in its lowest form found, whatever its form in a real solid, liquid or vapour. Molecules are chosen to fill series, and some have never been made.", "series": ["Loss of Cl from MMeCl2 as a radical, in the gas", "Loss of X from AlMeX2 as a radical, in the gas", "Loss of Cl from AlCl2Z as a radical, in the gas", "Loss of Cl from AlClₙMe₃₋ₙ as a radical, in the gas"], "method": {"program": "The DFT code, in Gaussian basis sets, with all electrons and scalar relativity (X2C).", "structures": "Shapes, conformers and spins were searched with the learned potential OrbMol-v2. The lowest few of each spin were then relaxed in PBE0-D3(BJ), which also gave the harmonic vibrations. That used x2c-TZVPPall on C and H, and the energies' basis on other atoms.", "energies": "Single points on those structures, each with a search for lower electronic states, in x2c-TZVPPall (quadruple zeta from K on) with added diffuse functions, and with no counterpoise correction. Open shells are unrestricted, and so is a singlet where that lowers it. Each species has the spin that is lowest in ωB97M-V, which is the main method. ωB97M(2) is a double hybrid.", "CCSD(T)": "On restricted Hartree–Fock orbitals, in x2c-TZVPPall, plus MP2's change on going to x2c-QZVPPall with added diffuse functions. Hf to Hg instead have cc-pwCVTZ-PP and cc-pwCVQZ-PP, with core potentials. The valence is correlated, with any shells just under it, and the rest is frozen. It isn't extrapolated to a complete basis.", "thermal_terms": "An ideal gas at 1 bar, of rigid rotors with PBE0-D3(BJ)'s unscaled harmonic vibrations. The entropy of modes under about 100 cm⁻¹ is damped by Grimme's formula. Only one conformer counts, so entropies and free energies of floppy molecules are rough. All the methods share these terms, and the spin–orbit shift.", "charges_and_bond_orders": "Intrinsic charges and spin populations come from the DFT code's own form of intrinsic atomic orbitals, and bond orders are Wiberg–Mayer indices in similar orbitals.", "spin_orbit_coupling": "Only degenerate radicals' first-order lowering is counted, from their PBE0 orbitals, or for a free atom from the DFT code's built-in PBE atom."}, "check_against_measurements": "This reaction counts as unchecked, as the check had too few cases like it. On 36 measured main-group bond enthalpies (nearly all to H, halogens or alkyls, and none of them to Ga or In), ωB97M-V is off by a mean of 10 kJ/mol (3.1%), and passes the marks that were set beforehand.", "check_of_the_search": "Of 139 random reactions that were searched again, with 2.5 times the effort and other random starts, 0 of 263 species and 2 of 32 saddles came out over 4 kJ/mol lower. The largest fall in a barrier was 41 kJ/mol (13%). The reaction enthalpies moved by a mean of 0.1 kJ/mol (0.04%). That leaves out 1 whose repeat hadn't ended.", "products_less_reactants": {"enthalpy_at_298_K_kJ_per_mol": {"ωB97M-V": 503.8, "PBE0-D3(BJ)": 483.7, "r²SCAN-D4": 488.6, "ωB97M(2)": 496.5, "CCSD(T)": 493.6}, "agreement": "The 5 values agree on its sign. They span 20 kJ/mol, or 4% of ωB97M-V's.", "its_parts_kJ_per_mol": {"ωB97M-V electronic energy": 511.6, "spin–orbit shift": -3.7, "PBE0-D3(BJ) zero-point energy": -6.5, "heating to 298 K": 2.4}, "PBE0-D3(BJ)_entropy_at_298_K_J_per_mol_K": 128, "ωB97M-V_Gibbs_energy_at_1_bar_kJ_per_mol": {"298 K": 466, "500 K": 439, "700 K": 413}, "D3(BJ)_dispersion's_part_of_PBE0's_value_kJ_per_mol": 4.1}, "the_broken_bond_in_PBE0-D3(BJ)": {"ligand": "Cl", "distances_Å": {"Al–Cl": 2.09}, "bond_order": 0.95, "relaxed_force_constant_N_per_m": 259, "ligand's_intrinsic_charge_e": -0.37, "ligand's_Bader_charge_e": -0.82, "electronic_energy_to_part_the_unrelaxed_fragments_kJ_per_mol": 493, "their_relaxation_afterwards_kJ_per_mol": {"the rest": -3, "the ligand": 0}}, "ceilings_on_the_rate": {"method": "A rough ceiling, as no path was searched: the equilibrium constant, times the rate at which the two products would rejoin if every collision of hard spheres 5 Å across did so, and at most kT/h. A barrier to rejoining, a change of spin or the need to line up makes the real rate lower, perhaps by powers of ten. It's the forward rate alone, in the high-pressure limit, so a small molecule at a reactor's pressure can be far slower, and a surface far faster. The rates aren't checked against measurements, and an error of 10 kJ/mol changes one 8-fold at 300 °C. The methods share their entropies, whose error can be tenfold too, and isn't in the spread.", "200 °C": {"log10_of_the_rate_per_s": {"ωB97M-V": -39.0, "PBE0-D3(BJ)": -36.8, "r²SCAN-D4": -37.3, "ωB97M(2)": -38.2, "CCSD(T)": -37.9}, "spread_across_methods_in_powers_of_ten": 2.2, "in_ωB97M-V": {"set_by": "the products' parting", "ΔH_kJ_per_mol": 504, "log10_of_the_prefactor_of_exp(−ΔH/RT)_per_s": 16.7}}, "300 °C": {"log10_of_the_rate_per_s": {"ωB97M-V": -29.3, "PBE0-D3(BJ)": -27.5, "r²SCAN-D4": -27.9, "ωB97M(2)": -28.6, "CCSD(T)": -28.4}, "spread_across_methods_in_powers_of_ten": 1.8, "in_ωB97M-V": {"set_by": "the products' parting", "ΔH_kJ_per_mol": 504, "log10_of_the_prefactor_of_exp(−ΔH/RT)_per_s": 16.6}}, "400 °C": {"log10_of_the_rate_per_s": {"ωB97M-V": -22.5, "PBE0-D3(BJ)": -20.9, "r²SCAN-D4": -21.3, "ωB97M(2)": -21.9, "CCSD(T)": -21.7}, "spread_across_methods_in_powers_of_ten": 1.6, "in_ωB97M-V": {"set_by": "the products' parting", "ΔH_kJ_per_mol": 504, "log10_of_the_prefactor_of_exp(−ΔH/RT)_per_s": 16.6}}}, "species": [{"species": "AlMeCl2", "name": "dichloro(methyl)aluminium", "formula": "CH3AlCl2", "spin": "singlet", "starts_relaxed": {"by the learned potential": 24, "by DFT, until clearly higher": 3}, "in_PBE0-D3(BJ)": {"bonds_to_the_centre": [{"ligand": "Me", "count": 1, "distances_Å": {"Al–C": 1.927}, "bond_order": 0.84, "relaxed_force_constant_N_per_m": 249, "ligand's_intrinsic_charge_e": -0.35}, {"ligand": "Cl", "count": 2, "distances_Å": {"Al–Cl": 2.09}, "bond_order": 0.95, "relaxed_force_constant_N_per_m": 259, "ligand's_intrinsic_charge_e": -0.37}], "angles_degrees": {"C–Al–Cl": [121, 122], "Cl–Al–Cl": [116]}, "centre's_charge_e": {"intrinsic": 1.09, "Bader": 2.35}, "dipole_moment_D": 2.06, "highest_filled_level_eV": -8.89, "orbital_gap_eV": 7.95, "zero_point_energy_kJ_per_mol": 101.7, "entropy_at_298_K_J_per_mol_K": 343, "strongest_harmonic_infrared_bands_[cm⁻¹,km/mol]": [[421, 20], [569, 106], [664, 36], [701, 89], [720, 125]], "atoms_Å": "Al 0.000 0.000 0.000; C -1.059 0.596 1.495; H -0.999 -0.094 2.337; H -2.108 0.681 1.201; H -0.736 1.586 1.824; Cl 0.456 1.287 -1.582; Cl 0.739 -1.949 -0.143"}}, {"species": "AlMeCl", "name": "chloro(methyl)aluminium", "formula": "CH3AlCl", "spin": "doublet", "⟨S²⟩_in_ωB97M-V": 0.752, "starts_relaxed": {"by the learned potential": 24, "by DFT, until clearly higher": 3}, "in_PBE0-D3(BJ)": {"bonds_to_the_centre": [{"ligand": "Me", "count": 1, "distances_Å": {"Al–C": 1.962}, "bond_order": 0.88, "relaxed_force_constant_N_per_m": 205, "ligand's_intrinsic_charge_e": -0.34}, {"ligand": "Cl", "count": 1, "distances_Å": {"Al–Cl": 2.122}, "bond_order": 0.99, "relaxed_force_constant_N_per_m": 223, "ligand's_intrinsic_charge_e": -0.39}], "angles_degrees": {"C–Al–Cl": [116]}, "centre's_charge_e": {"intrinsic": 0.73, "Bader": 1.53}, "centre's_intrinsic_spin_population": 0.79, "dipole_moment_D": 2.03, "highest_filled_level_eV": -5.79, "orbital_gap_eV": 3.29, "zero_point_energy_kJ_per_mol": 95.2, "entropy_at_298_K_J_per_mol_K": 306, "strongest_harmonic_infrared_bands_[cm⁻¹,km/mol]": [[157, 5], [471, 64], [622, 54], [687, 49], [1435, 7]], "atoms_Å": "Al 0.000 0.000 0.000; C -0.785 0.395 -1.754; H -1.873 0.297 -1.684; H -0.428 -0.346 -2.475; H -0.541 1.392 -2.118; Cl -0.410 -1.925 0.793"}}, {"species": "Cl", "name": "chlorine atom", "formula": "Cl", "smiles": "[Cl]", "spin": "doublet", "⟨S²⟩_in_ωB97M-V": 0.752}], "run_times": ["search over shapes, conformers and spins, with the learned potential OrbMol-v2, 2 runs (6 to 7 atoms): 22 to 64 s each on 4 vCPUs (AMD EPYC).", "PBE0-D3(BJ) relaxations and vibrations, in the DFT code, 3 runs (1 to 7 atoms): 5 to 74 s each on 4 vCPUs (AMD EPYC, Intel Xeon).", "single points in four functionals, with PBE0's charges and bond orders, in the DFT code, 3 runs (1 to 7 atoms): 7 to 31 s each on 4 vCPUs (AMD EPYC, Intel Xeon).", "CCSD(T) in a triple-zeta basis, and MP2 in a quadruple-zeta one, in the DFT code, 2 runs (6 to 7 atoms): 11 to 20 s each on 8 vCPUs (AMD EPYC).", "CCSD(T) in a triple-zeta basis, and MP2 in a quadruple-zeta one, in the DFT code (1 atoms): 4 s on 4 vCPUs (AMD EPYC).", "PBE0-D3(BJ) single points of the two unrelaxed fragments, in the DFT code (6 atoms): 6 s on 4 vCPUs (AMD EPYC)."]}